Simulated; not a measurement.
{"formula": "Re2P", "space_group": "Pnma", "property": "plasma frequency and Fermi velocity", "method": {"name": "r²SCAN", "program": "The DFT code and BoltzTraP2 26.3.1", "known_error": "In our tests on 28 metals, its plasma frequencies missed the measured ones by 13% in the median and were mostly too high, most of all in the magnets Fe and FeSn, at 1.7 and 2.6 times the measured."}, "notes": ["BoltzTraP2 interpolated the bands from 572 irreducible k-points. The sums over the Fermi surface are at 300 K, without spin–orbit coupling. The plasma frequency is Drude's, unscreened. All electrons are taken to have one mean free path λ, which isn't calculated. Correlations that make electrons heavier are left out."], "structure": {"cell": {"a": 5.528, "b": 2.946, "c": 10.054}, "sites": [["Re", "4c", 0.1465, 0.25, 0.2131], ["Re", "4c", 0.1749, 0.25, 0.9354], ["P", "4c", 0.0987, 0.25, 0.602]], "relaxed_in": "r²SCAN", "starting_structure": "a measured one from the Crystallography Open Database"}, "values": {"plasma_frequency_eV": 4.36, "rms_fermi_velocity_1e5_m_per_s": 4.93, "resistivity_times_mean_free_path_1e-16_ohm_m2": 13.3, "lowest_plasma_frequency_eV": 3.84, "highest_plasma_frequency_eV": 4.7, "resistivity_times_mean_free_path_along_best_axis_1e-16_ohm_m2": 11.8, "resistivity_times_mean_free_path_along_worst_axis_1e-16_ohm_m2": 16.5}, "ground_state": {"method": "r²SCAN", "program": "dft", "energy_above_hull_meV_per_atom": 0, "magnetic_order": "none"}, "notes_on_the_results": {"notes": ["The plasma frequency is 4.70 eV along c, 4.49 along b and 3.84 along a, with a root mean square of 4.36. On their own k-mesh, these sums have 0.41 states per eV and atom at the Fermi level.", "The resistivity times λ is 11.8 × 10⁻¹⁶ Ω m² along c, 12.6 along b and 16.5 along a, with a harmonic mean of 13.3."]}, "run_times": {"this_property": ["r²SCAN single point with band energies, 5 runs (12 atoms, 270 k-points): from 11 s (bands at 92 k-points) to 19 s (bands at 572 k-points) on 16 vCPUs (AMD EPYC), summing to 77 s.", "BoltzTraP2, band interpolation and Boltzmann transport, 3 runs (12 atoms, 7 bands): from 4 s (92 irreducible k-points) to 5 s (572 irreducible k-points) on 4 vCPUs (AMD EPYC), summing to 13 s.", "Together these used 21 vCPU-minutes."]}}